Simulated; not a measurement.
{"series": "Core levels after adsorption of MeSO3H on hydroxylated crystalline oxides", "what_changes": "the oxide", "about": "These values are gathered from the members' own records, and the series may have further members that aren't given here. A pair of members is compared in the methods that have both. The methods disagree on it if two put it in opposite orders, each by more than any stated margin, and it's otherwise too close to tell if one is within that margin. Signs are counted likewise. A percentage is null where the mean size is within the margin. Agreement between methods doesn't show that they're right.", "quantities": [{"quantity": "S 2p3/2 binding energy from the clean face's vacuum level, in eV", "methods_and_checks": ["Plane-wave PAW DFT in VASP 6.6.1, as the difference of total energies with and without a core hole, corrected on a surface for the hole's periodic images. Each functional takes the same structure, which r²SCAN+rVV10 in our DFT code relaxed, mostly from a learned potential's proposal. Each element's binding energies are tied to one measured line, so the functionals' agreement on their size shows little, and it's their changes between members that test them. The runs have a frozen core, and on our test molecules r²SCAN's 2p shifts of Al, Si, P and S were on average 6 to 7% larger than all-electron PySCF's, by up to 0.6 eV, and some metals' were off by as large a share or more. A small shift whose initial- and final-state parts nearly cancel can be off by a larger one. A member with unlike atoms of an element gives the sort that its note names. Unless the quantity names an element, that atom can be of another element from one member to the next, as the one that binds comes first. Outside metals each face has its own zero, its vacuum level, so a change of binding energy between faces includes that of their potentials, and spectra wouldn't show it as it stands. Members can differ in their site and coverage, and their own records have the known errors."], "members": [{"member": "α-cristobalite SiO₂(101) with 4.9 single silanols per nm²", "note": "2p3/2 of S in MeSO3H (which has no bond to the surface), bonded to 3 O and C; its sort is unchecked against measurements", "r²SCAN": 174.35, "HSE06": 174.55, "PBEsol": 173.99}, {"member": "hydroxylated monoclinic ZrO₂(-111), with 4.5 bridging OH per nm²", "note": "2p3/2 of S in MeSO3H, bonded to 3 O and C; its sort is unchecked against measurements", "r²SCAN": 173.56, "HSE06": 173.78, "PBEsol": 173.2}, {"member": "hydroxylated monoclinic HfO₂(-111), with 2.3 terminal OH and 2.3 bridging OH per nm²", "note": "2p3/2 of S in MeSO3H, bonded to 3 O and C; its sort is unchecked against measurements", "r²SCAN": 175.13, "HSE06": 175.38, "PBEsol": 174.69}], "agreement": {"margin": 0.1, "all methods": {"on_each_member's_sign": {"agree": 3, "disagree": 0}, "on_each_pair's_order": {"agree": 3, "disagree": 0}}, "HSE06 against r²SCAN": {"on_each_member's_sign": {"agree": 3, "disagree": 0}, "on_each_pair's_order": {"agree": 3, "disagree": 0}, "mean_difference": 0.223, "mean_absolute_difference_as_percent_of_the_mean_size": 0.1, "mean_absolute_difference_in_changes_between_members_as_percent_of_their_mean_size": 3.2}, "PBEsol against r²SCAN": {"on_each_member's_sign": {"agree": 3, "disagree": 0}, "on_each_pair's_order": {"agree": 3, "disagree": 0}, "mean_difference": -0.387, "mean_absolute_difference_as_percent_of_the_mean_size": 0.2, "mean_absolute_difference_in_changes_between_members_as_percent_of_their_mean_size": 5.1}}}, {"quantity": "shift from free MeSO3H's S bonded to 3 O and C, in eV", "methods_and_checks": ["Plane-wave PAW DFT in VASP 6.6.1, as the difference of total energies with and without a core hole, corrected on a surface for the hole's periodic images. Each functional takes the same structure, which r²SCAN+rVV10 in our DFT code relaxed, mostly from a learned potential's proposal. Each element's binding energies are tied to one measured line, so the functionals' agreement on their size shows little, and it's their changes between members that test them. The runs have a frozen core, and on our test molecules r²SCAN's 2p shifts of Al, Si, P and S were on average 6 to 7% larger than all-electron PySCF's, by up to 0.6 eV, and some metals' were off by as large a share or more. A small shift whose initial- and final-state parts nearly cancel can be off by a larger one. A member with unlike atoms of an element gives the sort that its note names. Unless the quantity names an element, that atom can be of another element from one member to the next, as the one that binds comes first. Outside metals each face has its own zero, its vacuum level, so a change of binding energy between faces includes that of their potentials, and spectra wouldn't show it as it stands. Members can differ in their site and coverage, and their own records have the known errors."], "members": [{"member": "α-cristobalite SiO₂(101) with 4.9 single silanols per nm²", "note": "2p3/2 of S in MeSO3H (which has no bond to the surface), bonded to 3 O and C; counted from free MeSO3H's S bonded to 3 O and C; its sort is unchecked against measurements", "r²SCAN": -0.52, "HSE06": -0.53, "PBEsol": -0.56}, {"member": "hydroxylated monoclinic ZrO₂(-111), with 4.5 bridging OH per nm²", "note": "2p3/2 of S in MeSO3H, bonded to 3 O and C; counted from free MeSO3H's S bonded to 3 O and C; its sort is unchecked against measurements", "r²SCAN": -1.3, "HSE06": -1.29, "PBEsol": -1.35}, {"member": "hydroxylated monoclinic HfO₂(-111), with 2.3 terminal OH and 2.3 bridging OH per nm²", "note": "2p3/2 of S in MeSO3H, bonded to 3 O and C; counted from free MeSO3H's S bonded to 3 O and C; its sort is unchecked against measurements", "r²SCAN": 0.26, "HSE06": 0.3, "PBEsol": 0.14}], "agreement": {"margin": 0.1, "all methods": {"on_each_member's_sign": {"agree": 3, "disagree": 0}, "on_each_pair's_order": {"agree": 3, "disagree": 0}}, "HSE06 against r²SCAN": {"on_each_member's_sign": {"agree": 3, "disagree": 0}, "on_each_pair's_order": {"agree": 3, "disagree": 0}, "mean_difference": 0.0133, "mean_absolute_difference_as_percent_of_the_mean_size": 2.9, "mean_absolute_difference_in_changes_between_members_as_percent_of_their_mean_size": 3.2}, "PBEsol against r²SCAN": {"on_each_member's_sign": {"agree": 3, "disagree": 0}, "on_each_pair's_order": {"agree": 3, "disagree": 0}, "mean_difference": -0.07, "mean_absolute_difference_as_percent_of_the_mean_size": 10.1, "mean_absolute_difference_in_changes_between_members_as_percent_of_their_mean_size": 5.1}}}, {"quantity": "O 1s binding energy from the clean face's vacuum level, in eV", "methods_and_checks": ["Plane-wave PAW DFT in VASP 6.6.1, as the difference of total energies with and without a core hole, corrected on a surface for the hole's periodic images. Each functional takes the same structure, which r²SCAN+rVV10 in our DFT code relaxed, mostly from a learned potential's proposal. Each element's binding energies are tied to one measured line, so the functionals' agreement on their size shows little, and it's their changes between members that test them. The runs have a frozen core, and on our test molecules r²SCAN's 2p shifts of Al, Si, P and S were on average 6 to 7% larger than all-electron PySCF's, by up to 0.6 eV, and some metals' were off by as large a share or more. A small shift whose initial- and final-state parts nearly cancel can be off by a larger one. A member with unlike atoms of an element gives the sort that its note names. Unless the quantity names an element, that atom can be of another element from one member to the next, as the one that binds comes first. Outside metals each face has its own zero, its vacuum level, so a change of binding energy between faces includes that of their potentials, and spectra wouldn't show it as it stands. Members can differ in their site and coverage, and their own records have the known errors."], "members": [{"member": "α-cristobalite SiO₂(101) with 4.9 single silanols per nm²", "note": "1s of O in MeSO3H (which has no bond to the surface), bonded to S; the mean of 1 at 537.81 and 1 at 537.99 in r²SCAN; its sort is unchecked against measurements", "r²SCAN": 537.9, "HSE06": 537.89, "PBEsol": 537.94}, {"member": "hydroxylated monoclinic ZrO₂(-111), with 4.5 bridging OH per nm²", "note": "1s of O in MeSO3H, bonded to S, and to Zr of the surface; its sort is unchecked against measurements", "r²SCAN": 537.14, "HSE06": 537.16, "PBEsol": 537.15}, {"member": "hydroxylated monoclinic HfO₂(-111), with 2.3 terminal OH and 2.3 bridging OH per nm²", "note": "1s of O in MeSO3H, bonded to S, and to Hf of the surface; its sort is unchecked against measurements", "r²SCAN": 538.45, "HSE06": 538.47, "PBEsol": 538.39}], "agreement": {"margin": 0.1, "all methods": {"on_each_member's_sign": {"agree": 3, "disagree": 0}, "on_each_pair's_order": {"agree": 3, "disagree": 0}}, "HSE06 against r²SCAN": {"on_each_member's_sign": {"agree": 3, "disagree": 0}, "on_each_pair's_order": {"agree": 3, "disagree": 0}, "mean_difference": 0.01, "mean_absolute_difference_as_percent_of_the_mean_size": 0.0, "mean_absolute_difference_in_changes_between_members_as_percent_of_their_mean_size": 2.3}, "PBEsol against r²SCAN": {"on_each_member's_sign": {"agree": 3, "disagree": 0}, "on_each_pair's_order": {"agree": 3, "disagree": 0}, "mean_difference": -0.00333, "mean_absolute_difference_as_percent_of_the_mean_size": 0.0, "mean_absolute_difference_in_changes_between_members_as_percent_of_their_mean_size": 7.6}}}, {"quantity": "shift from free MeSO3H's O bonded to S, in eV", "methods_and_checks": ["Plane-wave PAW DFT in VASP 6.6.1, as the difference of total energies with and without a core hole, corrected on a surface for the hole's periodic images. Each functional takes the same structure, which r²SCAN+rVV10 in our DFT code relaxed, mostly from a learned potential's proposal. Each element's binding energies are tied to one measured line, so the functionals' agreement on their size shows little, and it's their changes between members that test them. The runs have a frozen core, and on our test molecules r²SCAN's 2p shifts of Al, Si, P and S were on average 6 to 7% larger than all-electron PySCF's, by up to 0.6 eV, and some metals' were off by as large a share or more. A small shift whose initial- and final-state parts nearly cancel can be off by a larger one. A member with unlike atoms of an element gives the sort that its note names. Unless the quantity names an element, that atom can be of another element from one member to the next, as the one that binds comes first. Outside metals each face has its own zero, its vacuum level, so a change of binding energy between faces includes that of their potentials, and spectra wouldn't show it as it stands. Members can differ in their site and coverage, and their own records have the known errors."], "members": [{"member": "α-cristobalite SiO₂(101) with 4.9 single silanols per nm²", "note": "1s of O in MeSO3H (which has no bond to the surface), bonded to S; the mean of 1 at -0.59 and 1 at -0.50 in r²SCAN; counted from free MeSO3H's O bonded to S and free MeSO3H's O bonded to S (the one at 538.48 eV in r²SCAN, 1.43 Å from its heavy neighbour); its sort is unchecked against measurements", "r²SCAN": -0.54, "HSE06": -0.55, "PBEsol": -0.58}, {"member": "hydroxylated monoclinic ZrO₂(-111), with 4.5 bridging OH per nm²", "note": "1s of O in MeSO3H, bonded to S, and to Zr of the surface; counted from free MeSO3H's O bonded to S; its sort is unchecked against measurements", "r²SCAN": -1.26, "HSE06": -1.25, "PBEsol": -1.33}, {"member": "hydroxylated monoclinic HfO₂(-111), with 2.3 terminal OH and 2.3 bridging OH per nm²", "note": "1s of O in MeSO3H, bonded to S, and to Hf of the surface; counted from free MeSO3H's O bonded to S; its sort is unchecked against measurements", "r²SCAN": 0.01, "HSE06": 0.02, "PBEsol": -0.12}], "agreement": {"margin": 0.1, "all methods": {"on_each_member's_sign": {"agree": 2, "disagree": 0, "too_close_to_tell": 1}, "on_each_pair's_order": {"agree": 3, "disagree": 0}}, "HSE06 against r²SCAN": {"on_each_member's_sign": {"agree": 2, "disagree": 0, "too_close_to_tell": 1}, "on_each_pair's_order": {"agree": 3, "disagree": 0}, "mean_difference": 0.00333, "mean_absolute_difference_as_percent_of_the_mean_size": 1.7, "mean_absolute_difference_in_changes_between_members_as_percent_of_their_mean_size": 1.6}, "PBEsol against r²SCAN": {"on_each_member's_sign": {"agree": 2, "disagree": 0, "too_close_to_tell": 1}, "on_each_pair's_order": {"agree": 3, "disagree": 0}, "mean_difference": -0.08, "mean_absolute_difference_as_percent_of_the_mean_size": 13.3, "mean_absolute_difference_in_changes_between_members_as_percent_of_their_mean_size": 7.1}}}, {"quantity": "C 1s binding energy from the clean face's vacuum level, in eV", "methods_and_checks": ["Plane-wave PAW DFT in VASP 6.6.1, as the difference of total energies with and without a core hole, corrected on a surface for the hole's periodic images. Each functional takes the same structure, which r²SCAN+rVV10 in our DFT code relaxed, mostly from a learned potential's proposal. Each element's binding energies are tied to one measured line, so the functionals' agreement on their size shows little, and it's their changes between members that test them. The runs have a frozen core, and on our test molecules r²SCAN's 2p shifts of Al, Si, P and S were on average 6 to 7% larger than all-electron PySCF's, by up to 0.6 eV, and some metals' were off by as large a share or more. A small shift whose initial- and final-state parts nearly cancel can be off by a larger one. A member with unlike atoms of an element gives the sort that its note names. Unless the quantity names an element, that atom can be of another element from one member to the next, as the one that binds comes first. Outside metals each face has its own zero, its vacuum level, so a change of binding energy between faces includes that of their potentials, and spectra wouldn't show it as it stands. Members can differ in their site and coverage, and their own records have the known errors."], "members": [{"member": "α-cristobalite SiO₂(101) with 4.9 single silanols per nm²", "note": "1s of C in MeSO3H (which has no bond to the surface), bonded to 3 H and S; its sort is unchecked against measurements", "r²SCAN": 291.29, "HSE06": 291.36, "PBEsol": 291.21}, {"member": "hydroxylated monoclinic ZrO₂(-111), with 4.5 bridging OH per nm²", "note": "1s of C in MeSO3H, bonded to 3 H and S; its sort is unchecked against measurements", "r²SCAN": 290.47, "HSE06": 290.55, "PBEsol": 290.42}, {"member": "hydroxylated monoclinic HfO₂(-111), with 2.3 terminal OH and 2.3 bridging OH per nm²", "note": "1s of C in MeSO3H, bonded to 3 H and S; its sort is unchecked against measurements", "r²SCAN": 292.23, "HSE06": 292.33, "PBEsol": 292.12}], "agreement": {"margin": 0.1, "all methods": {"on_each_member's_sign": {"agree": 3, "disagree": 0}, "on_each_pair's_order": {"agree": 3, "disagree": 0}}, "HSE06 against r²SCAN": {"on_each_member's_sign": {"agree": 3, "disagree": 0}, "on_each_pair's_order": {"agree": 3, "disagree": 0}, "mean_difference": 0.0833, "mean_absolute_difference_as_percent_of_the_mean_size": 0.0, "mean_absolute_difference_in_changes_between_members_as_percent_of_their_mean_size": 1.7}, "PBEsol against r²SCAN": {"on_each_member's_sign": {"agree": 3, "disagree": 0}, "on_each_pair's_order": {"agree": 3, "disagree": 0}, "mean_difference": -0.08, "mean_absolute_difference_as_percent_of_the_mean_size": 0.0, "mean_absolute_difference_in_changes_between_members_as_percent_of_their_mean_size": 3.4}}}, {"quantity": "shift from free MeSO3H's C bonded to 3 H and S, in eV", "methods_and_checks": ["Plane-wave PAW DFT in VASP 6.6.1, as the difference of total energies with and without a core hole, corrected on a surface for the hole's periodic images. Each functional takes the same structure, which r²SCAN+rVV10 in our DFT code relaxed, mostly from a learned potential's proposal. Each element's binding energies are tied to one measured line, so the functionals' agreement on their size shows little, and it's their changes between members that test them. The runs have a frozen core, and on our test molecules r²SCAN's 2p shifts of Al, Si, P and S were on average 6 to 7% larger than all-electron PySCF's, by up to 0.6 eV, and some metals' were off by as large a share or more. A small shift whose initial- and final-state parts nearly cancel can be off by a larger one. A member with unlike atoms of an element gives the sort that its note names. Unless the quantity names an element, that atom can be of another element from one member to the next, as the one that binds comes first. Outside metals each face has its own zero, its vacuum level, so a change of binding energy between faces includes that of their potentials, and spectra wouldn't show it as it stands. Members can differ in their site and coverage, and their own records have the known errors."], "members": [{"member": "α-cristobalite SiO₂(101) with 4.9 single silanols per nm²", "note": "1s of C in MeSO3H (which has no bond to the surface), bonded to 3 H and S; counted from free MeSO3H's C bonded to 3 H and S; its sort is unchecked against measurements", "r²SCAN": -0.85, "HSE06": -0.84, "PBEsol": -0.89}, {"member": "hydroxylated monoclinic ZrO₂(-111), with 4.5 bridging OH per nm²", "note": "1s of C in MeSO3H, bonded to 3 H and S; counted from free MeSO3H's C bonded to 3 H and S; its sort is unchecked against measurements", "r²SCAN": -1.66, "HSE06": -1.65, "PBEsol": -1.68}, {"member": "hydroxylated monoclinic HfO₂(-111), with 2.3 terminal OH and 2.3 bridging OH per nm²", "note": "1s of C in MeSO3H, bonded to 3 H and S; counted from free MeSO3H's C bonded to 3 H and S; its sort is unchecked against measurements", "r²SCAN": 0.1, "HSE06": 0.12, "PBEsol": 0.02}], "agreement": {"margin": 0.1, "all methods": {"on_each_member's_sign": {"agree": 2, "disagree": 0, "too_close_to_tell": 1}, "on_each_pair's_order": {"agree": 3, "disagree": 0}}, "HSE06 against r²SCAN": {"on_each_member's_sign": {"agree": 2, "disagree": 0, "too_close_to_tell": 1}, "on_each_pair's_order": {"agree": 3, "disagree": 0}, "mean_difference": 0.0133, "mean_absolute_difference_as_percent_of_the_mean_size": 1.5, "mean_absolute_difference_in_changes_between_members_as_percent_of_their_mean_size": 0.6}, "PBEsol against r²SCAN": {"on_each_member's_sign": {"agree": 2, "disagree": 0, "too_close_to_tell": 1}, "on_each_pair's_order": {"agree": 3, "disagree": 0}, "mean_difference": -0.0467, "mean_absolute_difference_as_percent_of_the_mean_size": 5.4, "mean_absolute_difference_in_changes_between_members_as_percent_of_their_mean_size": 3.4}}}, {"quantity": "shift from free MeSO3H's O bonded to H and S, in eV", "methods_and_checks": ["Plane-wave PAW DFT in VASP 6.6.1, as the difference of total energies with and without a core hole, corrected on a surface for the hole's periodic images. Each functional takes the same structure, which r²SCAN+rVV10 in our DFT code relaxed, mostly from a learned potential's proposal. Each element's binding energies are tied to one measured line, so the functionals' agreement on their size shows little, and it's their changes between members that test them. The runs have a frozen core, and on our test molecules r²SCAN's 2p shifts of Al, Si, P and S were on average 6 to 7% larger than all-electron PySCF's, by up to 0.6 eV, and some metals' were off by as large a share or more. A small shift whose initial- and final-state parts nearly cancel can be off by a larger one. A member with unlike atoms of an element gives the sort that its note names. Unless the quantity names an element, that atom can be of another element from one member to the next, as the one that binds comes first. Outside metals each face has its own zero, its vacuum level, so a change of binding energy between faces includes that of their potentials, and spectra wouldn't show it as it stands. Members can differ in their site and coverage, and their own records have the known errors."], "members": [{"member": "α-cristobalite SiO₂(101) with 4.9 single silanols per nm²", "note": "1s of O in MeSO3H (which has no bond to the surface), bonded to H and S; counted from free MeSO3H's O bonded to H and S; its sort is unchecked against measurements", "r²SCAN": -1.12, "HSE06": -1.11, "PBEsol": -1.14}, {"member": "hydroxylated monoclinic ZrO₂(-111), with 4.5 bridging OH per nm²", "note": "1s of O in MeSO3H, bonded to H and S; counted from free MeSO3H's O bonded to H and S; its sort is unchecked against measurements", "r²SCAN": -2.45, "HSE06": -2.44, "PBEsol": -2.46}, {"member": "hydroxylated monoclinic HfO₂(-111), with 2.3 terminal OH and 2.3 bridging OH per nm²", "note": "1s of O in MeSO3H, bonded to H and S; counted from free MeSO3H's O bonded to H and S; its sort is unchecked against measurements", "r²SCAN": -0.44, "HSE06": -0.4, "PBEsol": -0.56}], "agreement": {"margin": 0.1, "all methods": {"on_each_member's_sign": {"agree": 3, "disagree": 0}, "on_each_pair's_order": {"agree": 3, "disagree": 0}}, "HSE06 against r²SCAN": {"on_each_member's_sign": {"agree": 3, "disagree": 0}, "on_each_pair's_order": {"agree": 3, "disagree": 0}, "mean_difference": 0.02, "mean_absolute_difference_as_percent_of_the_mean_size": 1.5, "mean_absolute_difference_in_changes_between_members_as_percent_of_their_mean_size": 1.5}, "PBEsol against r²SCAN": {"on_each_member's_sign": {"agree": 3, "disagree": 0}, "on_each_pair's_order": {"agree": 3, "disagree": 0}, "mean_difference": -0.05, "mean_absolute_difference_as_percent_of_the_mean_size": 3.7, "mean_absolute_difference_in_changes_between_members_as_percent_of_their_mean_size": 5.5}}}, {"quantity": "shift from the substrate's own line, of a surface atom that the species has changed, in eV", "methods_and_checks": ["Plane-wave PAW DFT in VASP 6.6.1, as the difference of total energies with and without a core hole, corrected on a surface for the hole's periodic images. Each functional takes the same structure, which r²SCAN+rVV10 in our DFT code relaxed, mostly from a learned potential's proposal. Each element's binding energies are tied to one measured line, so the functionals' agreement on their size shows little, and it's their changes between members that test them. The runs have a frozen core, and on our test molecules r²SCAN's 2p shifts of Al, Si, P and S were on average 6 to 7% larger than all-electron PySCF's, by up to 0.6 eV, and some metals' were off by as large a share or more. A small shift whose initial- and final-state parts nearly cancel can be off by a larger one. A member with unlike atoms of an element gives the sort that its note names. Unless the quantity names an element, that atom can be of another element from one member to the next, as the one that binds comes first. Outside metals each face has its own zero, its vacuum level, so a change of binding energy between faces includes that of their potentials, and spectra wouldn't show it as it stands. Members can differ in their site and coverage, and their own records have the known errors."], "members": [{"member": "hydroxylated monoclinic ZrO₂(-111), with 4.5 bridging OH per nm²", "note": "3d5/2 of surface Zr bonded to 6 O, and to O of the species; its sort is unchecked against measurements", "r²SCAN": 0.38, "HSE06": 0.42, "PBEsol": 0.36}, {"member": "hydroxylated monoclinic HfO₂(-111), with 2.3 terminal OH and 2.3 bridging OH per nm²", "note": "4f7/2 of surface Hf bonded to 6 O, and to O of the species; its sort is unchecked against measurements", "r²SCAN": 0.23, "HSE06": 0.24, "PBEsol": 0.22}], "agreement": {"margin": 0.1, "all methods": {"on_each_member's_sign": {"agree": 2, "disagree": 0}, "on_each_pair's_order": {"agree": 1, "disagree": 0}}, "HSE06 against r²SCAN": {"on_each_member's_sign": {"agree": 2, "disagree": 0}, "on_each_pair's_order": {"agree": 1, "disagree": 0}, "mean_difference": 0.025, "mean_absolute_difference_as_percent_of_the_mean_size": 8.2, "mean_absolute_difference_in_changes_between_members_as_percent_of_their_mean_size": 20.0}, "PBEsol against r²SCAN": {"on_each_member's_sign": {"agree": 2, "disagree": 0}, "on_each_pair's_order": {"agree": 1, "disagree": 0}, "mean_difference": -0.015, "mean_absolute_difference_as_percent_of_the_mean_size": 4.9, "mean_absolute_difference_in_changes_between_members_as_percent_of_their_mean_size": 6.7}}}]}